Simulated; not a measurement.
{"formula": "Fe2Pd3Pt2", "space_group": "C2/m", "property": "electric field gradients and quadrupole couplings", "method": {"name": "r²SCAN", "program": "our DFT code", "known_error": "These runs use our DFT code's usual PAW data, as the ground state did."}, "notes": ["The gradients are for atoms at rest. Vzz is the tensor's principal value of largest size. A coupling is the size of eQVzz/h, for the isotope's tabulated quadrupole moment Q (Stone, IAEA, INDC(NDS)-0833, 2021). A site's number counts its element's sites in the structure's order.", "Spin–orbit coupling is left out, which can move the gradients at and beside Pt. In our tests it moved some heavy elements' by next to nothing, and Bi's in Bi₂Se₃ by over half.", "We haven't compared a gradient at Pt with measurement, so the known error doesn't cover it.", "The gradients are those of the magnetic state, whose order, uneven filling of the orbitals or slight distortion can give a site a gradient or an asymmetry that the structure's symmetry forbids. Where it makes a site's atoms differ, the largest is given. An NQR line leaves out the hyperfine field of that order, which would split it.", "The remaining notes are on the crystal's structure and ground state.", "r²SCAN puts the magnetic metals Cr, Fe and Co too low in energy beside many of their compounds, so one that has been made can seem unstable, most of all where that element is among its competing phases.", "r²SCAN can give a metal moments that are too large, or that the real one lacks, and can choose the wrong order."], "caution": "Some of these results are doubtful; see the notes after them.", "structure": {"cell": {"a": 8.479, "b": 3.907, "c": 6.256, "beta": 101.67}, "sites": [["Fe", "4i", 0.2925, 0, 0.8396], ["Pd", "2a", 0, 0, 0], ["Pd", "4i", 0.1395, 0, 0.4306], ["Pt", "4i", 0.4117, 0, 0.2579]], "relaxed_in": "r²SCAN", "starting_structure": "a calculated one from the Alexandria database"}, "values": {"sites": {"Fe": {"Vzz_1e21_V_per_m2": -1.88, "asymmetry": 0.66}, "Pd1": {"Vzz_1e21_V_per_m2": 4.65, "asymmetry": 0.67, "isotope": "105Pd", "quadrupole_coupling_size_MHz": 74.2, "highest_NQR_line_MHz": 20.7}, "Pd2": {"Vzz_1e21_V_per_m2": -1.96, "asymmetry": 0.61, "isotope": "105Pd", "quadrupole_coupling_size_MHz": 31.3, "highest_NQR_line_MHz": 8.83}, "Pt": {"Vzz_1e21_V_per_m2": 8.38, "asymmetry": 0.24, "Vzz_axis": "at 59° to its shortest bond (to Fe)"}}}, "ground_state": {"method": "r²SCAN", "program": "our DFT code", "energy_above_hull_meV_per_atom": 10, "magnetic_order": "ferromagnetic"}, "notes_on_the_results": {"notes": ["By Löwdin's projections in our DFT code, Pt's d orbitals hold 9.07 electrons, and dxy + dx²−y² − (dxz + dyz)/2 − dz² is +0.01, with z along the axis of Vzz. These counts move charge from anions to cations, so they compare only between sites with like neighbours, and to about 0.03 electron. A positive imbalance makes Vzz more positive, but uneven p orbitals, which aren't counted, often outweigh it.", "The gradient at Pd1, Pd2 and Pt is what is left of large parts that cancel. In our repeats of gradients over 0.3 × 10²¹ V/m² that passed our other checks, our DFT code's and VASP's sizes differed by over a quarter at 3 of 36 sites of Pd.", "At Fe, Pd1 and Pd2, a coarser mesh of k-points may change the gradient by up to a quarter, or by 0.04 × 10²¹ V/m² where it is small."]}, "run_times": {"this_property": ["Our DFT code, r²SCAN single point with electric field gradients (7 atoms, 4,032 k-points, spin-polarised): 3.0 min on 16 vCPUs (Intel Xeon).", "Our DFT code, r²SCAN single point with electric field gradients on a coarser k-mesh as a check (7 atoms, 1,920 k-points, spin-polarised): 82 s on 16 vCPUs (Intel Xeon).", "Our DFT code, r²SCAN single point (7 atoms, 972 k-points, spin-polarised): 66 s on 16 vCPUs (AMD EPYC).", "Together these used 87 vCPU-minutes."]}}